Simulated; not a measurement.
{"what": "The least recoil energy that knocks W off a surface, as in sputtering and in the ion step of plasma atomic layer etching", "surface": "bare W(110), then modified (added F: 4 in the cell, or 4.7 per nm²)", "kick": "It's given to the W atom, along the outward normal.", "series": "Other records change the material, its ending, the modifier, its coverage, the kicked atoms or the angle.", "method": "Born–Oppenheimer molecular dynamics in plane-wave PAW DFT, with r²SCAN in VASP, a cutoff of 400 eV and no dipole correction. It has a shifted 2×2 mesh, Gaussian smearing of 0.2 eV, whose free energy it follows, and the PAW files F and W.", "search": "The kicked atoms are given one common velocity, and the rest start still, at 0 K. Velocity Verlet moves them on VASP's forces, with no thermostat and a time step that keeps each move under about 0.1 Å. As bonds stretch, the electrons are solved again from spin-polarised starts, and a lower state is taken. A trial near the threshold then goes back to about where that state became the lower. The energy that it still gains is added to the outward motion of the kicked atoms and their ligands. A trial ends once the leading atom has turned back, or has come clear, with whatever it carries, by 2.5 Å more than the covalent radii's sum and at least 4 Å, or by 0.8 Å less once it's over the whole slab and pulled by under 0.2 eV/Å. One that does neither in 1.6 ps or 700 steps, or that nears the slab's next image, counts as not leaving. One that is clear counts as leaving if it has energy to spare. That is its kinetic energy along the normal, less the binding that remains and the numerical drift of the total energy, of which a hot molecule, or one with atoms that weren't kicked, is charged only its rise's share. The binding comes from the slab and the fragment calculated apart, each neutral and as it stands. Kicks are tried until one that takes it off and one that doesn't lie within 6%. That assumes that a stronger kick never does less, which can fail where the atom runs into others or can take them with it. Where that seemed likely, a weaker kick was tried too.", "limits": "This is one site and one direction, and counts only the first flight. What leaves is taken to be neutral, and the electrons stay in their lowest state that was found. Their total spin is free to change, which a real flight may be too quick for, and would then cost more. There are no vibrations, which would spread the threshold, and no spin–orbit coupling, which would lower it for a heavy open-shell atom. It isn't the ion energy at which sputtering begins, since an ion passes on only part of its energy, and that has to be turned outwards.", "check_against_measurements": "Three thresholds in r²SCAN were checked against electron-beam damage. A threshold's largest part is the energy to free an atom, which was checked by 24 elements' cohesive energies, without zero-point or spin–orbit terms. In r²SCAN those are a mean of 0.36 eV (6%) off, and the differences between elements 0.51 eV (25%), of which 94% have the right sign. The three thresholds meet the marks that were set beforehand, but those differences miss theirs, of 20%, so a comparison between elemental solids is rough. W's own cohesive energy is 8.06 eV, 9.4% under the measured one (Kittel, 2005). Its bonds to other elements weren't checked.", "slab": "W₆₀F₄, over 85 Å². The slab was cut from the bulk crystal, with 5 atomic layers. The lowest 2 are held at the bulk's places. The modified layer is the lowest, in r²SCAN+rVV10 in our DFT code, of those that learned potentials proposed after 7,363 trial structures. A plasma leaves a layer that is less ordered, and often thicker. Its lattice is r²SCAN+rVV10's, from our DFT code. Its free atoms were relaxed in r²SCAN in VASP, to a largest force of 0.04 eV/Å.", "threshold_in_r²SCAN": {"eV": 11.1, "between_eV": [11.06, 11.67], "found": "where the spare energy vanishes, by interpolation", "the_W_leaves_just_above_it_as": "W", "ratio_to_the_frozen_removal_energy": 1.17}, "the_kicked_atoms": {"about": "In r²SCAN, before the kick. Bonds are judged by distance, up to 1.25 times the covalent radii's sum, but none is counted between a compound's cations, and only one for an H on a non-metal. Bader's charges scatter by about 0.1 e between like atoms.", "kicked_mass_Da": 183.8, "depth_of_the_W_under_the_highest_atom_Å": 1.59, "bonds_to_the_rest_Å": {"W–W": [2.64, 2.68, 2.68, 2.75, 2.78, 2.81, 3.08, 3.12, 3.14, 3.24], "W–F": [2.24]}, "in_the_way": "Going straight, a kicked W would pass 1.69 Å from F 60. They're 2.24 Å apart at rest, and their covalent radii sum to 2.19. So it probably has to squeeze past, and the threshold may not be a measure of its bonds alone.", "Bader_charges_e": {"the_kicked_W": 0.16, "mean_of_the_atoms_that_hold_it": {"F": -0.71, "W": 0.13}}}, "frozen_removal_energy": {"about": "The energy to take the kicked atoms far away with every atom frozen, theirs and the slab's, as single points on the r²SCAN structure. The slab and the free atoms are each neutral, and each the lowest that a few starting spins led to. The other methods start from r²SCAN's electronic states, and only rVV10 has long-range dispersion. Nothing relaxes, so it's more than a desorption energy.", "eV": {"r²SCAN": 9.47, "r²SCAN+rVV10": 9.89, "PBEsol": 10.8, "RPBE": 8.73}, "the_methods": "agree that it costs energy", "spread_eV": 2.07, "spread_%_of_r²SCAN's": 21.8, "moments_in_r²SCAN_μB": {"free W": 6, "the slab that is left": 0.0}, "note": "That is r²SCAN's lowest state of the free atom, but the real one's has 4 unpaired electrons, by ASE's table."}, "trials_in_r²SCAN": [{"kick_eV": 11.06, "outcome": "W comes clear, but would fall back", "after_fs": 423, "steps_calculated": 136, "highest_rise_Å": 4.84, "kinetic_energy_along_the_normal_eV": 0.09, "binding_that_remains_eV": 0.19, "spare_eV": -0.09, "gained_by_changes_of_spin_state_eV": 0.04, "drift_of_the_total_energy_%_of_the_kick": 0.0}, {"kick_eV": 11.67, "outcome": "W leaves", "after_fs": 281, "steps_calculated": 94, "highest_rise_Å": 4.86, "kinetic_energy_along_the_normal_eV": 0.88, "binding_that_remains_eV": 0.2, "spare_eV": 0.69, "gained_by_changes_of_spin_state_eV": 0.01, "drift_of_the_total_energy_%_of_the_kick": 0.0}, {"kick_eV": 13.56, "outcome": "W leaves", "after_fs": 228, "steps_calculated": 79, "highest_rise_Å": 5.27, "kinetic_energy_along_the_normal_eV": 2.79, "binding_that_remains_eV": 0.13, "spare_eV": 2.67, "gained_by_changes_of_spin_state_eV": 0.02, "drift_of_the_total_energy_%_of_the_kick": -0.1}], "the_slowest_flight_that_left": {"about": "In r²SCAN, after the kick of 11.67 eV. The rise, the kinetic energy and the pull are along the normal, for the centre of mass of the kicked atoms with any ligands that hung on them, less any that have broken away. Their moment is that within the PAW spheres, which hold only part of it.", "columns": ["fs", "rise_Å", "kinetic_energy_eV", "the_cell's_potential_energy_eV", "pull_back_eV_per_Å", "moment_μB"], "rows": [[15.73, 0.54, 10.28, 1.29, 4.47, 0.0], [33.07, 1.07, 7.93, 2.98, 3.74, 1.3], [49.13, 1.51, 6.5, 4.62, 2.99, 2.47], [72.01, 2.07, 4.77, 6.28, 3.27, 3.2], [94.9, 2.54, 3.4, 7.62, 2.31, 3.25], [124.32, 3.05, 2.31, 8.6, 2.11, 3.88], [157.01, 3.51, 1.62, 9.35, 0.97, 4.33], [199.51, 4.02, 1.18, 9.57, 0.73, 4.39], [245.27, 4.5, 0.97, 9.62, 0.32, 4.5]], "hardest_pull_eV_per_Å": 4.84, "at_a_rise_of_Å": 0.72, "as_W_comes_clear": {"angle_from_the_normal_deg": 30, "kinetic_energy_of_its_sideways_motion_eV": 0.29, "kinetic_energy_of_the_slab_eV": 0.77, "largest_move_of_an_atom_of_the_slab_Å": 0.52}}, "least_energy_of_a_particle_that_could_give_the_kick": {"about": "By the kinematics of one elastic head-on collision, from the r²SCAN threshold. They hold only for one direct hit from behind the atom, as by an electron that has crossed a thin foil, and aren't thresholds for a plasma's ions.", "an_ion_eV": {"He": 133.0, "Ne": 31.2, "Ar": 19.0, "Kr": 12.9, "Xe": 11.5}, "an_electron_keV": 591.0}, "tests_of_the_method": {"The frozen removal energy in r²SCAN on a shifted 4×4 mesh": {"eV": 9.5, "difference_eV": 0.03, "difference_%": 0.3}}, "structure": {"about": "In Å, with atoms counted from 0.", "cell": [[10.485, 0.0, 0.0], [-3.813, 8.088, 0.0], [0.0, 0.0, 24.5]], "symbols": ["W", "W", "W", "W", "W", "W", "W", "W", "W", "W", "W", "W", "W", "W", "W", "W", "W", "W", "W", "W", "W", "W", "W", "W", "W", "W", "W", "W", "W", "W", "W", "W", "W", "W", "W", "W", "W", "W", "W", "W", "W", "W", "W", "W", "W", "W", "W", "W", "W", "W", "W", "W", "W", "W", "W", "W", "W", "W", "W", "W", "F", "F", "F", "F"], "positions": [[-0.477, 4.718, 2.0], [0.0, 7.414, 2.0], [1.43, 0.674, 2.0], [1.906, 3.37, 2.0], [2.383, 6.066, 2.0], [4.289, 2.022, 2.0], [4.766, 4.718, 2.0], [5.242, 7.414, 2.0], [6.672, 0.674, 2.0], [7.149, 3.37, 2.0], [-2.86, 6.066, 2.0], [-0.953, 2.022, 2.0], [0.953, 5.392, 4.235], [5.242, 0.0, 4.235], [2.86, 1.348, 4.235], [3.336, 4.044, 4.235], [3.813, 6.74, 4.235], [5.719, 2.696, 4.235], [6.196, 5.392, 4.235], [0.0, 0.0, 4.235], [8.102, 1.348, 4.235], [-1.906, 4.044, 4.235], [-1.43, 6.74, 4.235], [0.477, 2.696, 4.235], [2.392, 6.064, 6.458], [6.666, 0.677, 6.458], [4.289, 2.026, 6.474], [4.765, 4.714, 6.478], [5.25, 7.412, 6.468], [7.152, 3.374, 6.466], [-2.867, 6.068, 6.468], [1.431, 0.678, 6.478], [-0.956, 2.018, 6.466], [-0.47, 4.715, 6.458], [-0.009, 7.416, 6.458], [1.906, 3.366, 6.474], [3.821, 6.733, 8.686], [8.106, 1.333, 8.684], [5.716, 2.706, 8.73], [6.184, 5.398, 8.729], [0.012, -0.005, 8.729], [-1.911, 4.059, 8.684], [-1.438, 6.747, 8.687], [2.861, 1.346, 8.746], [0.48, 2.686, 8.73], [0.956, 5.401, 8.674], [5.239, -0.009, 8.674], [3.335, 4.046, 8.746], [5.225, 7.391, 10.868], [-1.059, 2.088, 10.835], [7.254, 3.304, 10.834], [-2.842, 6.09, 10.868], [1.527, 0.583, 10.938], [-0.431, 4.707, 10.811], [-0.006, 7.429, 10.827], [4.412, 1.97, 10.879], [1.783, 3.422, 10.879], [2.389, 6.052, 10.827], [6.627, 0.685, 10.811], [4.668, 4.81, 10.937], [9.97, 0.717, 12.334], [11.015, 11.442, 12.453], [6.712, 4.676, 12.333], [1.853, 2.04, 12.453]], "held_atoms": [0, 1, 2, 3, 4, 5, 6, 7, 8, 9, 10, 11, 12, 13, 14, 15, 16, 17, 18, 19, 20, 21, 22, 23], "kicked_atoms": [48], "direction_of_the_kick": [0, 0, 1], "moves_of_over_0.2_Å_by_the_end_of_the_trial_at_11.67_eV": {"W 48": [-1.1, 0.28, 4.86], "W 49": [-0.01, 0.06, 0.31], "W 51": [0.15, 0.13, -0.09], "W 59": [-0.09, -0.25, -0.03], "F 60": [-0.22, 0.37, 0.28], "F 61": [0.1, -0.03, 0.18], "F 62": [-0.16, 0.23, -0.08]}}, "run_times": ["r²SCAN relaxation in VASP (64 atoms): 1,545 s on 32 vCPUs (AMD EPYC).", "single point in VASP (r²SCAN), 7 runs (63 to 64 atoms): 215 to 925 s each on 32 vCPUs (AMD EPYC, Intel Xeon).", "single points of a free atom or molecule in VASP, in several spin states (r²SCAN) (1 atoms): 588 s on 16 vCPUs (AMD EPYC).", "a leg of a r²SCAN trajectory in VASP, 15 runs (64 atoms): 1,800 to 6,189 s each on 32 vCPUs (AMD EPYC, Intel Xeon).", "single points in VASP (r²SCAN, r²SCAN+rVV10, PBEsol, RPBE), 2 runs (63 to 64 atoms): 345 to 426 s each on 32 vCPUs (AMD EPYC, Intel Xeon).", "single points of a free atom or molecule in VASP, in several spin states (r²SCAN, r²SCAN+rVV10, PBEsol, RPBE) (1 atoms): 1,094 s on 16 vCPUs (AMD EPYC).", "r²SCAN single point in VASP, with Bader's charges by critic2 (64 atoms): 350 s on 32 vCPUs (AMD EPYC)."]}